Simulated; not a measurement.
{"material": "amorphous Ga₀.₇Si₀.₃O₁.₆₅ on InGaAs₂", "family": "amorphous insulators on silicon, germanium and other cubic channels", "design": {"channel": "InGaAs2", "host": "Ga", "guest": "Si", "share": 0.3, "nitrogen": 0}, "what": "one periodic stack of amorphous Ga₀.₇Si₀.₃O₁.₆₅ and InGaAs₂(001), with two interfaces", "formula": "Ga68In24As40O116Si19", "method": "A stack is periodic, with two abrupt interfaces on InGaAs₂(001), and has no native oxide, interlayer, hydrogen or fixed charge. Both of the channel's faces end in Ga and In. The insulator has just enough extra anions to take the electrons of the faces' cut bonds. The channel is an unstrained, ordered cell of eight atoms, and not a random alloy. The insulator was melted and quenched between the faces by the learned potential PET-MAD, with every mass set to 25 u, under restraints that keep the channel whole, its back bonds free of anions, the anions apart and the film unpolarised. Then r²SCAN relaxed it for up to about eight steps at one k-point, with the channel's inner planes held, and lined up the two sides by the potentials at their atoms. The insulator's edges are medians over 6 cells of the glass alone, which PET-MAD quenched and r²SCAN relaxed. They are from PBE0 with 1/ε∞ of exact exchange, in one snapshot of PET-MAD's zero-point and 300 K vibrations. The channel's edges are HSE06's at r²SCAN's lattice, with the valence edge raised as spin–orbit coupling raises r²SCAN's. The code is our DFT code, but for the channel's lattice and spin–orbit shift and the glass's ε∞, which are VASP's.", "check_against_measurements": {"summary": "This method failed its check, against internal photoemission from one group on 12 channels and photoemission from seven groups on silicon. Between channels, a change in the insulator's conduction edge over the channel's valence edge was 0.68 eV off (root mean square), where 0.5 was allowed and predicting no change gives 0.70. A change of insulator was 0.69 eV off for electrons, against 0.64, and 0.87 for holes, against 0.92. Without silica, both were about twice as far off as predicting no change. Against internal photoemission, the conduction edges of insulators other than silica lay 0.5 eV too low on silicon, on average, and 0.5 eV too high on germanium. Barriers for holes were 0.7 eV too high on average, and Al₂O₃'s and HfO₂'s on silicon 0.9 to 2.3 eV too high. Nine of the alloy channels weren't compared, SiGe among them. The channel's gap, which the barrier for electrons subtracts, is unchecked, as are the density, the permittivity and the bonds.", "properties": {}}, "caveats": ["The potential feels no long-range field, and it sets where the ions near the interface end up, and so the interface's dipole. Melting eight pairs again in r²SCAN moved their mean barriers by up to 0.7 eV, and the standard errors leave that out.", "A stack has a gap if r²SCAN gives it over 0.3 eV at its one k-point. The others are averaged in, and the mean is unsound if they are the majority.", "By our own rule, a cell is partly crystallised if its cations' strongest Bragg peak is over half a perfect crystal's. Glassy ones have 0.15 to 0.4 of it, and some lie between.", "The hybrid's gaps of these glasses can miss those of real films by about 2 eV either way. Silica's is 9.9 eV against a measured 8.9 (Afanas'ev and Stesmans, 2000)."], "this_stack": {"electron_barrier_ev": 1.694, "hole_barrier_ev": 3.817, "r2scan_gap_at_one_k_point_ev": 1.334}, "mean_of_all_stacks": {"electron_barrier_ev": 1.882, "hole_barrier_ev": 3.63, "percent_with_a_gap": 100.0}, "partly_crystallised": false, "strongest_bragg_peak_of_the_cations": 0.161, "mean_atom_of_the_channel_faces": {"bonds_to_insulator_anions": 2.375, "bonds_to_insulator_cations": 0.188, "bonds_along_the_face": 0.0, "share_with_under_four_bonds": 0.0}, "largest_force_left_ev_angstrom": 0.1, "quench_ps": 14.4, "structure_from_learned_potential": {"lattice_angstrom": [[11.782, 0.0, 0.0], [0.0, 11.782, 0.0], [0.0, 0.0, 34.036]], "sites_fractional": [["Ga", 0.0373, 0.0054, 0.4339], ["In", 0.2286, 0.2461, 0.432], ["Ga", 0.0226, 0.5386, 0.429], ["In", 0.2635, 0.7603, 0.4381], ["Ga", 0.53, 0.0231, 0.4275], ["In", 0.7454, 0.2429, 0.4423], ["Ga", 0.5224, 0.5088, 0.4216], ["In", 0.7073, 0.7391, 0.4352], ["As", 0.1088, 0.3811, 0.3885], ["As", 0.3914, 0.1411, 0.3922], ["As", 0.132, 0.875, 0.3885], ["As", 0.3836, 0.6307, 0.3877], ["As", 0.6358, 0.3696, 0.3872], ["As", 0.8944, 0.1272, 0.3954], ["As", 0.6092, 0.8733, 0.3848], ["As", 0.8754, 0.6411, 0.393], ["Ga", 0.9973, 0.2483, 0.3474], ["In", 0.259, 0.0069, 0.3466], ["Ga", 0.003, 0.7571, 0.3474], ["In", 0.2506, 0.5014, 0.3462], ["Ga", 0.5074, 0.2577, 0.3454], ["In", 0.7599, 0.0056, 0.3487], ["Ga", 0.4959, 0.7471, 0.3439], ["In", 0.7581, 0.5067, 0.3457], ["As", 0.1151, 0.125, 0.3029], ["As", 0.385, 0.375, 0.3029], ["As", 0.1151, 0.625, 0.3029], ["As", 0.385, 0.875, 0.3029], ["As", 0.6151, 0.125, 0.3029], ["As", 0.885, 0.375, 0.3029], ["As", 0.6151, 0.625, 0.3029], ["As", 0.885, 0.875, 0.3029], ["Ga", 0.0, 0.0, 0.2596], ["In", 0.25, 0.25, 0.2596], ["Ga", 0.0, 0.5, 0.2596], ["In", 0.25, 0.75, 0.2596], ["Ga", 0.5, 0.0, 0.2596], ["In", 0.75, 0.25, 0.2596], ["Ga", 0.5, 0.5, 0.2596], ["In", 0.75, 0.75, 0.2596], ["As", 0.1151, 0.375, 0.2163], ["As", 0.385, 0.125, 0.2163], ["As", 0.1151, 0.875, 0.2163], ["As", 0.385, 0.625, 0.2163], ["As", 0.6151, 0.375, 0.2163], ["As", 0.885, 0.125, 0.2163], ["As", 0.6151, 0.875, 0.2163], ["As", 0.885, 0.625, 0.2163], ["Ga", 0.0, 0.25, 0.1731], ["In", 0.25, 0.0, 0.1731], ["Ga", 0.0, 0.75, 0.1731], ["In", 0.25, 0.5, 0.1731], ["Ga", 0.5, 0.25, 0.1731], ["In", 0.75, 0.0, 0.1731], ["Ga", 0.5, 0.75, 0.1731], ["In", 0.75, 0.5, 0.1731], ["As", 0.1151, 0.125, 0.1298], ["As", 0.385, 0.375, 0.1298], ["As", 0.1151, 0.625, 0.1298], ["As", 0.385, 0.875, 0.1298], ["As", 0.6151, 0.125, 0.1298], ["As", 0.885, 0.375, 0.1298], ["As", 0.6151, 0.625, 0.1298], ["As", 0.885, 0.875, 0.1298], ["Ga", 0.0011, 0.0011, 0.0839], ["In", 0.2473, 0.2498, 0.0861], ["Ga", 0.0009, 0.5007, 0.0857], ["In", 0.2506, 0.746, 0.0862], ["Ga", 0.4978, 0.0048, 0.0883], ["In", 0.7578, 0.2432, 0.0864], ["Ga", 0.5006, 0.5003, 0.089], ["In", 0.7551, 0.7473, 0.085], ["As", 0.1309, 0.3894, 0.044], ["As", 0.3765, 0.1155, 0.0424], ["As", 0.1205, 0.8717, 0.0403], ["As", 0.3936, 0.623, 0.044], ["As", 0.6194, 0.3762, 0.0486], ["As", 0.886, 0.1273, 0.0366], ["As", 0.6309, 0.9007, 0.0486], ["As", 0.8914, 0.6246, 0.0421], ["Ga", 0.0004, 0.2748, 0.003], ["In", 0.2878, 0.9493, 0.9971], ["Ga", 0.0106, 0.7595, 0.992], ["In", 0.2862, 0.4921, 0.9927], ["Ga", 0.5006, 0.2513, 0.0099], ["In", 0.7312, 0.0262, 0.9895], ["Ga", 0.5234, 0.7594, 0.0134], ["In", 0.7317, 0.5143, 0.0031], ["O", 0.3985, 0.3761, 0.682], ["O", 0.9479, 0.0633, 0.7524], ["Si", 0.1714, 0.269, 0.9364], ["O", 0.5218, 0.202, 0.7139], ["Ga", 0.4371, 0.2388, 0.801], ["Ga", 0.0762, 0.7952, 0.7739], ["Ga", 0.2785, 0.3977, 0.7885], ["O", 0.3073, 0.6593, 0.4882], ["Si", 0.9485, 0.9029, 0.8556], ["O", 0.13, 0.9838, 0.5404], ["O", 0.1664, 0.9334, 0.7717], ["Si", 0.7351, 0.5066, 0.5414], ["O", 0.8724, 0.3408, 0.4651], ["Si", 0.5392, 0.3589, 0.4984], ["O", 0.3059, 0.2906, 0.8274], ["O", 0.2569, 0.5456, 0.8015], ["Ga", 0.4387, 0.8224, 0.6913], ["Ga", 0.0648, 0.2538, 0.7664], ["Ga", 0.4038, 0.6606, 0.9072], ["Si", 0.3313, 0.0832, 0.9132], ["O", 0.9317, 0.2896, 0.7417], ["O", 0.8505, 0.9999, 0.8601], ["O", 0.5363, 0.982, 0.4838], ["O", 0.2276, 0.7381, 0.8829], ["Ga", 0.2627, 0.6711, 0.645], ["Ga", 0.33, 0.9099, 0.6128], ["Ga", 0.501, 0.4984, 0.8533], ["O", 0.0245, 0.156, 0.6041], ["O", 0.719, 0.4992, 0.5879], ["O", 0.3484, 0.8238, 0.8047], ["O", 0.7107, 0.1783, 0.8523], ["O", 0.3784, 0.318, 0.7556], ["Ga", 0.1661, 0.883, 0.9027], ["Si", 0.8056, 0.1186, 0.8787], ["O", 0.2611, 0.9786, 0.9349], ["O", 0.1072, 0.8065, 0.9457], ["Si", 0.9326, 0.0782, 0.6282], ["Ga", 0.0299, 0.4852, 0.9566], ["O", 0.6035, 0.8358, 0.8166], ["O", 0.0791, 0.1976, 0.822], ["Si", 0.1705, 0.3366, 0.5234], ["Ga", 0.4737, 0.8024, 0.8391], ["O", 0.5226, 0.3723, 0.8235], ["O", 0.3071, 0.1856, 0.693], ["O", 0.687, 0.0555, 0.4428], ["O", 0.4677, 0.8882, 0.6415], ["O", 0.9473, 0.8689, 0.8081], ["O", 0.1251, 0.9933, 0.6937], ["O", 0.0994, 0.6589, 0.7392], ["O", 0.2154, 0.2286, 0.5531], ["O", 0.2546, 0.0441, 0.6216], ["Ga", 0.7456, 0.7707, 0.9609], ["Ga", 0.6212, 0.5661, 0.6189], ["O", 0.566, 0.704, 0.5988], ["O", 0.6554, 0.6851, 0.9946], ["O", 0.1243, 0.272, 0.8913], ["O", 0.4309, 0.8479, 0.9781], ["Ga", 0.2641, 0.6915, 0.8293], ["O", 0.6402, 0.48, 0.9473], ["O", 0.1114, 0.6943, 0.8127], ["O", 0.9234, 0.3899, 0.9745], ["Ga", 0.232, 0.1473, 0.8275], ["Ga", 0.6054, 0.8759, 0.7661], ["O", 0.4931, 0.4858, 0.6312], ["Ga", 0.9057, 0.6491, 0.8887], ["Si", 0.0207, 0.2635, 0.8609], ["O", 0.594, 0.2591, 0.4726], ["O", 0.5755, 0.6312, 0.4535], ["O", 0.1753, 0.4044, 0.9494], ["O", 0.8163, 0.0693, 0.6032], ["O", 0.4418, 0.563, 0.5452], ["O", 0.5833, 0.2007, 0.7876], ["O", 0.3013, 0.6523, 0.5935], ["O", 0.0094, 0.5096, 0.4827], ["O", 0.6427, 0.535, 0.871], ["O", 0.5467, 0.5175, 0.7275], ["O", 0.4659, 0.4521, 0.4699], ["O", 0.7268, 0.1238, 0.7353], ["Si", 0.6789, 0.9885, 0.4851], ["O", 0.0154, 0.7296, 0.6709], ["Si", 0.9381, 0.3999, 0.5005], ["Ga", 0.3092, 0.5086, 0.569], ["Si", 0.5964, 0.1301, 0.7455], ["O", 0.035, 0.3183, 0.5203], ["O", 0.5091, 0.7628, 0.5185], ["Ga", 0.5968, 0.1591, 0.9261], ["Ga", 0.8942, 0.4424, 0.7317], ["O", 0.9183, 0.1983, 0.8817], ["O", 0.3923, 0.6729, 0.6776], ["Ga", 0.509, 0.8919, 0.9329], ["O", 0.0028, 0.876, 0.7343], ["Ga", 0.3282, 0.953, 0.7699], ["O", 0.1769, 0.5739, 0.6713], ["Ga", 0.0721, 0.8675, 0.661], ["Ga", 0.8764, 0.9249, 0.7633], ["O", 0.9101, 0.1379, 0.67], ["O", 0.9218, 0.8845, 0.5478], ["O", 0.7752, 0.6481, 0.9239], ["Si", 0.401, 0.267, 0.711], ["Ga", 0.6158, 0.843, 0.6201], ["O", 0.0306, 0.575, 0.9104], ["Ga", 0.5012, 0.3976, 0.9343], ["O", 0.1287, 0.6425, 0.4452], ["Si", 0.0635, 0.619, 0.6929], ["O", 0.1372, 0.3929, 0.767], ["O", 0.2424, 0.32, 0.4844], ["O", 0.1447, 0.1345, 0.749], ["O", 0.6397, 0.4361, 0.5173], ["O", 0.3011, 0.6239, 0.9467], ["Ga", 0.6646, 0.2984, 0.8236], ["O", 0.6593, 0.899, 0.948], ["O", 0.4368, 0.2087, 0.6054], ["O", 0.9192, 0.798, 0.8832], ["Ga", 0.6661, 0.7692, 0.5318], ["Ga", 0.8634, 0.1646, 0.7179], ["O", 0.7437, 0.1022, 0.9217], ["Ga", 0.2266, 0.0261, 0.4979], ["O", 0.7442, 0.0526, 0.5189], ["O", 0.6786, 0.8801, 0.5705], ["O", 0.7161, 0.8516, 0.4853], ["O", 0.424, 0.3657, 0.9798], ["Ga", 0.1476, 0.1026, 0.5818], ["O", 0.9871, 0.9513, 0.6299], ["Si", 0.6775, 0.5404, 0.7138], ["Ga", 0.3822, 0.2011, 0.5558], ["Ga", 0.4563, 0.6082, 0.4926], ["Ga", 0.4092, 0.3467, 0.6259], ["Si", 0.0356, 0.8763, 0.5226], ["Ga", 0.157, 0.6637, 0.9303], ["O", 0.2836, 0.4006, 0.6032], ["O", 0.9467, 0.5055, 0.7809], ["O", 0.7185, 0.8426, 0.6579], ["Si", 0.8839, 0.4632, 0.8222], ["Ga", 0.8066, 0.9786, 0.5619], ["O", 0.7479, 0.8764, 0.7439], ["O", 0.0913, 0.2016, 0.9663], ["O", 0.4224, 0.4907, 0.9002], ["O", 0.2897, 0.0721, 0.869], ["Ga", 0.266, 0.0479, 0.6792], ["O", 0.6586, 0.6008, 0.6697], ["O", 0.0906, 0.6127, 0.9817], ["O", 0.9806, 0.3847, 0.8443], ["O", 0.2258, 0.8261, 0.6436], ["O", 0.4211, 0.6457, 0.8474], ["O", 0.7493, 0.4246, 0.7169], ["O", 0.4682, 0.0524, 0.9213], ["O", 0.556, 0.7889, 0.7235], ["O", 0.2954, 0.204, 0.9333], ["O", 0.3071, 0.9019, 0.4774], ["Si", 0.6512, 0.5844, 0.9148], ["O", 0.545, 0.2829, 0.9031], ["Ga", 0.7093, 0.7641, 0.7024], ["O", 0.8571, 0.4479, 0.5343], ["O", 0.1905, 0.4785, 0.5335], ["O", 0.4493, 0.3163, 0.5303], ["Ga", 0.4619, 0.5293, 0.6835], ["O", 0.3461, 0.0949, 0.7932], ["O", 0.86, 0.5735, 0.8469], ["Ga", 0.4342, 0.7086, 0.5684], ["O", 0.0746, 0.9508, 0.8672], ["O", 0.0161, 0.9191, 0.4777], ["O", 0.3441, 0.9348, 0.7137], ["O", 0.356, 0.0649, 0.5279], ["Ga", 0.423, 0.9115, 0.515], ["O", 0.5547, 0.679, 0.9237], ["O", 0.0965, 0.7523, 0.5237], ["O", 0.7488, 0.6439, 0.7337], ["O", 0.154, 0.0975, 0.4567], ["Si", 0.0814, 0.0104, 0.7402], ["Ga", 0.1025, 0.5535, 0.7803], ["O", 0.8767, 0.8303, 0.9777], ["O", 0.7353, 0.6368, 0.5252], ["O", 0.4345, 0.8303, 0.8909], ["O", 0.3816, 0.8607, 0.5659], ["O", 0.6023, 0.1611, 0.9804], ["O", 0.7777, 0.3887, 0.8087], ["Ga", 0.147, 0.6176, 0.5], ["O", 0.5352, 0.0099, 0.7546], ["O", 0.9775, 0.5156, 0.6965]]}, "structure_after_r2scan": {"lattice_angstrom": [[11.782, 0.0, 0.0], [0.0, 11.782, 0.0], [0.0, 0.0, 34.036]], "sites_fractional": [["Ga", 0.0316, 0.0013, 0.4329], ["In", 0.2255, 0.2402, 0.4318], ["Ga", 0.0171, 0.5323, 0.4287], ["In", 0.257, 0.7532, 0.4378], ["Ga", 0.5247, 0.0178, 0.4268], ["In", 0.7367, 0.2379, 0.4425], ["Ga", 0.5174, 0.5035, 0.4215], ["In", 0.7027, 0.7322, 0.4356], ["As", 0.1052, 0.3768, 0.3889], ["As", 0.3898, 0.1396, 0.3921], ["As", 0.1286, 0.8714, 0.3882], ["As", 0.3807, 0.6273, 0.3878], ["As", 0.6327, 0.3666, 0.3873], ["As", 0.8903, 0.1256, 0.3959], ["As", 0.6063, 0.8686, 0.3851], ["As", 0.8732, 0.6402, 0.3932], ["Ga", 0.9942, 0.2453, 0.3472], ["In", 0.257, 0.0049, 0.347], ["Ga", 0.0011, 0.755, 0.3469], ["In", 0.2471, 0.4977, 0.3465], ["Ga", 0.5056, 0.2562, 0.3451], ["In", 0.7572, 0.0028, 0.349], ["Ga", 0.4933, 0.7443, 0.3436], ["In", 0.756, 0.5049, 0.3461], ["As", 0.1151, 0.125, 0.3029], ["As", 0.385, 0.375, 0.3029], ["As", 0.1151, 0.625, 0.3029], ["As", 0.385, 0.875, 0.3029], ["As", 0.6151, 0.125, 0.3029], ["As", 0.885, 0.375, 0.3029], ["As", 0.6151, 0.625, 0.3029], ["As", 0.885, 0.875, 0.3029], ["Ga", 0.0, 0.0, 0.2596], ["In", 0.25, 0.25, 0.2596], ["Ga", 0.0, 0.5, 0.2596], ["In", 0.25, 0.75, 0.2596], ["Ga", 0.5, 0.0, 0.2596], ["In", 0.75, 0.25, 0.2596], ["Ga", 0.5, 0.5, 0.2596], ["In", 0.75, 0.75, 0.2596], ["As", 0.1151, 0.375, 0.2163], ["As", 0.385, 0.125, 0.2163], ["As", 0.1151, 0.875, 0.2163], ["As", 0.385, 0.625, 0.2163], ["As", 0.6151, 0.375, 0.2163], ["As", 0.885, 0.125, 0.2163], ["As", 0.6151, 0.875, 0.2163], ["As", 0.885, 0.625, 0.2163], ["Ga", 0.0, 0.25, 0.1731], ["In", 0.25, 0.0, 0.1731], ["Ga", 0.0, 0.75, 0.1731], ["In", 0.25, 0.5, 0.1731], ["Ga", 0.5, 0.25, 0.1731], ["In", 0.75, 0.0, 0.1731], ["Ga", 0.5, 0.75, 0.1731], ["In", 0.75, 0.5, 0.1731], ["As", 0.1151, 0.125, 0.1298], ["As", 0.385, 0.375, 0.1298], ["As", 0.1151, 0.625, 0.1298], ["As", 0.385, 0.875, 0.1298], ["As", 0.6151, 0.125, 0.1298], ["As", 0.885, 0.375, 0.1298], ["As", 0.6151, 0.625, 0.1298], ["As", 0.885, 0.875, 0.1298], ["Ga", 0.0001, 0.0013, 0.0842], ["In", 0.2475, 0.2486, 0.0861], ["Ga", 0.0016, 0.5008, 0.0855], ["In", 0.2502, 0.7456, 0.0861], ["Ga", 0.4972, 0.0043, 0.0879], ["In", 0.756, 0.2433, 0.0864], ["Ga", 0.5004, 0.4997, 0.0883], ["In", 0.754, 0.7475, 0.0855], ["As", 0.1256, 0.3839, 0.0431], ["As", 0.3724, 0.1116, 0.0421], ["As", 0.1136, 0.868, 0.0408], ["As", 0.3869, 0.6165, 0.0433], ["As", 0.6172, 0.3738, 0.0476], ["As", 0.8788, 0.1211, 0.0368], ["As", 0.6256, 0.8946, 0.048], ["As", 0.8866, 0.6219, 0.042], ["Ga", 0.9879, 0.2704, 0.0036], ["In", 0.281, 0.9438, 0.9982], ["Ga", 0.998, 0.7557, 0.9933], ["In", 0.276, 0.486, 0.9916], ["Ga", 0.4959, 0.2478, 0.0101], ["In", 0.7241, 0.0164, 0.9894], ["Ga", 0.5182, 0.7503, 0.0134], ["In", 0.7352, 0.5028, 0.0007], ["O", 0.3721, 0.3703, 0.6813], ["O", 0.9262, 0.0532, 0.7526], ["Si", 0.1543, 0.2619, 0.9349], ["O", 0.5018, 0.2016, 0.7122], ["Ga", 0.4181, 0.2299, 0.7996], ["Ga", 0.0544, 0.7842, 0.7725], ["Ga", 0.2594, 0.3897, 0.7895], ["O", 0.2998, 0.6524, 0.4889], ["Si", 0.9331, 0.8957, 0.8553], ["O", 0.1197, 0.9776, 0.5401], ["O", 0.1421, 0.9224, 0.7702], ["Si", 0.725, 0.5005, 0.5413], ["O", 0.8636, 0.3378, 0.4648], ["Si", 0.5303, 0.3525, 0.4981], ["O", 0.2898, 0.2812, 0.8275], ["O", 0.2374, 0.5375, 0.8015], ["Ga", 0.419, 0.8137, 0.6912], ["Ga", 0.0498, 0.2425, 0.7644], ["Ga", 0.3933, 0.6508, 0.9078], ["Si", 0.3164, 0.0745, 0.914], ["O", 0.9159, 0.2798, 0.7404], ["O", 0.8329, 0.9902, 0.8585], ["O", 0.5274, 0.9757, 0.4834], ["O", 0.2015, 0.7351, 0.8818], ["Ga", 0.2473, 0.6603, 0.6428], ["Ga", 0.3163, 0.9021, 0.6121], ["Ga", 0.4861, 0.493, 0.8526], ["O", 0.0148, 0.1491, 0.6047], ["O", 0.7058, 0.4927, 0.5877], ["O", 0.3226, 0.8165, 0.8053], ["O", 0.6968, 0.1677, 0.8486], ["O", 0.3567, 0.3102, 0.7551], ["Ga", 0.1462, 0.8785, 0.9034], ["Si", 0.789, 0.1097, 0.8766], ["O", 0.2451, 0.9708, 0.9356], ["O", 0.0885, 0.8007, 0.946], ["Si", 0.922, 0.0692, 0.6273], ["Ga", 0.0183, 0.4796, 0.9572], ["O", 0.5742, 0.8418, 0.8173], ["O", 0.0649, 0.1876, 0.8203], ["Si", 0.1598, 0.3303, 0.5232], ["Ga", 0.4481, 0.7971, 0.8398], ["O", 0.5048, 0.3657, 0.8229], ["O", 0.2874, 0.1752, 0.6928], ["O", 0.6803, 0.0511, 0.4432], ["O", 0.4515, 0.88, 0.6421], ["O", 0.9307, 0.8589, 0.8082], ["O", 0.1049, 0.9765, 0.6921], ["O", 0.0828, 0.649, 0.7377], ["O", 0.204, 0.2224, 0.5532], ["O", 0.2392, 0.0347, 0.6218], ["Ga", 0.7342, 0.7641, 0.9608], ["Ga", 0.609, 0.5581, 0.6193], ["O", 0.5515, 0.6967, 0.6007], ["O", 0.6497, 0.6744, 0.9947], ["O", 0.1094, 0.2618, 0.8893], ["O", 0.422, 0.8409, 0.9792], ["Ga", 0.2406, 0.6839, 0.8299], ["O", 0.6333, 0.4708, 0.9454], ["O", 0.089, 0.6834, 0.8114], ["O", 0.9066, 0.3912, 0.9769], ["Ga", 0.2162, 0.1386, 0.8292], ["Ga", 0.5805, 0.8742, 0.7663], ["O", 0.4838, 0.474, 0.6323], ["Ga", 0.8924, 0.6412, 0.888], ["Si", 0.0052, 0.2532, 0.859], ["O", 0.5832, 0.252, 0.4722], ["O", 0.5692, 0.6259, 0.4536], ["O", 0.1602, 0.3969, 0.9478], ["O", 0.8043, 0.0643, 0.6031], ["O", 0.4364, 0.5565, 0.5449], ["O", 0.5641, 0.1943, 0.7858], ["O", 0.2914, 0.644, 0.5921], ["O", 0.0013, 0.5054, 0.4826], ["O", 0.6267, 0.535, 0.8696], ["O", 0.5289, 0.5083, 0.7258], ["O", 0.4582, 0.4462, 0.4695], ["O", 0.7066, 0.1227, 0.7319], ["Si", 0.6695, 0.9836, 0.4852], ["O", 0.9978, 0.7198, 0.6696], ["Si", 0.9289, 0.3963, 0.5004], ["Ga", 0.3023, 0.5012, 0.5669], ["Si", 0.577, 0.1274, 0.7429], ["O", 0.0244, 0.3129, 0.5201], ["O", 0.5009, 0.7577, 0.5186], ["Ga", 0.5832, 0.1494, 0.9268], ["Ga", 0.8773, 0.4323, 0.7309], ["O", 0.9026, 0.1885, 0.8796], ["O", 0.3738, 0.6636, 0.6771], ["Ga", 0.4961, 0.8828, 0.9333], ["O", 0.9769, 0.8652, 0.7338], ["Ga", 0.3017, 0.9435, 0.7695], ["O", 0.1598, 0.565, 0.6694], ["Ga", 0.0565, 0.855, 0.6576], ["Ga", 0.8551, 0.9156, 0.7647], ["O", 0.9026, 0.12, 0.6707], ["O", 0.9095, 0.8795, 0.5458], ["O", 0.7633, 0.6423, 0.9231], ["Si", 0.3781, 0.261, 0.7101], ["Ga", 0.6021, 0.8357, 0.6209], ["O", 0.0154, 0.5678, 0.9105], ["Ga", 0.4937, 0.3886, 0.9337], ["O", 0.1223, 0.6371, 0.445], ["Si", 0.0467, 0.609, 0.6913], ["O", 0.1201, 0.3824, 0.7666], ["O", 0.2338, 0.3128, 0.4847], ["O", 0.122, 0.1215, 0.7448], ["O", 0.6324, 0.4284, 0.5165], ["O", 0.2863, 0.6181, 0.9454], ["Ga", 0.6457, 0.2904, 0.8226], ["O", 0.6467, 0.8908, 0.9473], ["O", 0.4238, 0.2003, 0.605], ["O", 0.9073, 0.7904, 0.8831], ["Ga", 0.6576, 0.7649, 0.5315], ["Ga", 0.8471, 0.1546, 0.7169], ["O", 0.7293, 0.0944, 0.9196], ["Ga", 0.2164, 0.0178, 0.4971], ["O", 0.7315, 0.0477, 0.5198], ["O", 0.6691, 0.8712, 0.5719], ["O", 0.708, 0.847, 0.4856], ["O", 0.4168, 0.3604, 0.9794], ["Ga", 0.1356, 0.0956, 0.5809], ["O", 0.9745, 0.941, 0.6262], ["Si", 0.6602, 0.5335, 0.7135], ["Ga", 0.3713, 0.1947, 0.5548], ["Ga", 0.4491, 0.602, 0.4922], ["Ga", 0.3968, 0.3385, 0.6251], ["Si", 0.0258, 0.8698, 0.5219], ["Ga", 0.1412, 0.659, 0.9302], ["O", 0.2739, 0.3964, 0.6022], ["O", 0.9288, 0.4964, 0.7798], ["O", 0.6985, 0.8395, 0.6606], ["Si", 0.8674, 0.4541, 0.8213], ["Ga", 0.795, 0.9721, 0.5619], ["O", 0.7251, 0.8692, 0.7462], ["O", 0.0698, 0.1981, 0.9643], ["O", 0.4127, 0.4824, 0.9004], ["O", 0.2786, 0.0624, 0.8693], ["Ga", 0.2442, 0.0379, 0.679], ["O", 0.6496, 0.595, 0.6696], ["O", 0.0801, 0.6064, 0.9816], ["O", 0.9653, 0.3743, 0.8422], ["O", 0.2099, 0.8153, 0.6414], ["O", 0.4002, 0.6387, 0.8479], ["O", 0.7319, 0.4177, 0.717], ["O", 0.4528, 0.0441, 0.9224], ["O", 0.5333, 0.7812, 0.7249], ["O", 0.2779, 0.1959, 0.9331], ["O", 0.2985, 0.8945, 0.4774], ["Si", 0.6391, 0.5783, 0.9142], ["O", 0.5353, 0.2728, 0.9024], ["Ga", 0.6878, 0.7576, 0.7044], ["O", 0.8484, 0.4446, 0.5343], ["O", 0.181, 0.4719, 0.5328], ["O", 0.4408, 0.3114, 0.5306], ["Ga", 0.4405, 0.5193, 0.683], ["O", 0.3233, 0.0859, 0.7924], ["O", 0.8467, 0.5641, 0.8465], ["Ga", 0.4251, 0.7025, 0.5677], ["O", 0.057, 0.9481, 0.8673], ["O", 0.0126, 0.9129, 0.4767], ["O", 0.3218, 0.9239, 0.7137], ["O", 0.3455, 0.0587, 0.5273], ["Ga", 0.4141, 0.906, 0.5146], ["O", 0.5423, 0.671, 0.9249], ["O", 0.0863, 0.7457, 0.5236], ["O", 0.7269, 0.6366, 0.7355], ["O", 0.1479, 0.0927, 0.4561], ["Si", 0.057, 0.9974, 0.738], ["Ga", 0.0841, 0.5443, 0.7792], ["O", 0.8623, 0.8288, 0.9788], ["O", 0.7241, 0.631, 0.5252], ["O", 0.4168, 0.8195, 0.8924], ["O", 0.372, 0.8548, 0.5657], ["O", 0.5953, 0.1536, 0.9807], ["O", 0.76, 0.381, 0.8083], ["Ga", 0.1381, 0.6119, 0.4996], ["O", 0.5157, 0.0074, 0.751], ["O", 0.9612, 0.5053, 0.6958]]}, "definitions": "The barrier for holes is the channel's valence edge less the insulator's, and that for electrons is the insulator's conduction edge less the channel's. By our own rule, the glass's valence edge passes over one filled level for every 20 anions, which in oxides usually puts it 0.2 to 0.7 eV under the highest, and with nitrogen can put it further. Its conduction edge passes over up to as many empty levels that are spread over fewer than ten atoms.", "run_times": ["r²SCAN and HSE06 on the channel's crystal in our DFT code (8 atoms): 279 s on 16 vCPUs (AMD EPYC).", "melt, quench and vibrations of the glass with PET-MAD, 6 runs (122 atoms): 1,129 to 1,487 s each on 4 vCPUs (Intel Xeon).", "r²SCAN relaxation of the glass in our DFT code, 6 runs (122 atoms): 143 to 1,063 s each on 16 vCPUs (AMD EPYC, Intel Xeon).", "levels of the glass in our DFT code, once with HSE06 and twice with dielectric-dependent PBE0, 6 runs (122 atoms): 358 to 1,308 s each on 16 vCPUs (AMD EPYC, Intel Xeon).", "melt and quench of the insulator on the channel with PET-MAD, 10 runs (267 atoms): 806 to 2,492 s each on 16 vCPUs (AMD EPYC, Intel Xeon).", "r²SCAN relaxation of the stack in our DFT code, 10 runs (267 atoms): 362 to 891 s each on 16 vCPUs (AMD EPYC, Intel Xeon)."]}